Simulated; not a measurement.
{"formula": "SrP2", "space_group": "P2_1/c", "property": "Raman spectrum", "method": {"name": "harmonic modes at Γ, from force constants, Born charges and Raman tensors by perturbation theory in r²SCAN, with Placzek's formula for a powder's areas at 532 nm and 300 K, off resonance", "program": "The DFT code, with our own scripts for the modes, their symmetries and their areas", "known_error": "In our tests on 40 insulators, half of 110 measured Raman lines were met within 1.4%, and nine in ten within 7%; the line of largest area was the one that is measured strongest in 8 of 10 crystals (whose spectra we took from memory), and no efficiency was set against a measured one."}, "notes": ["Strongest means of largest area. Widths aren't calculated, and a narrow line may stand taller.", "Only a few kinds of bond are examined in naming a mode's motion, so it may also stretch others."], "caution": "Some of these results are doubtful; see the notes after them.", "structure": {"cell": {"a": 6.152, "b": 11.947, "c": 7.499, "beta": 126.8}, "sites": [["Sr", "2a", 0, 0, 0], ["Sr", "4e", 0.2907, 0.1667, 0.6869], ["P", "4e", 0.1609, 0.6932, 0.3326], ["P", "4e", 0.2912, 0.6319, 0.9345], ["P", "4e", 0.4309, 0.6017, 0.2831]], "relaxed_in": "r²SCAN", "starting_structure": "a calculated one from the Materials Project"}, "values": {"lines_allowed_by_symmetry": 24, "strongest_line_cm-1": 116, "strongest_line_percent_of_area": 16, "strongest_line_efficiency_1e-9_per_cm_per_sr": 1900, "total_efficiency_1e-9_per_cm_per_sr": 12000, "lines": [{"frequency_cm-1": 52, "symmetry": "Ag", "area_percent_of_strongest": 91, "kinetic_energy_and_motion": "Sr 76%, P 24%"}, {"frequency_cm-1": 68, "symmetry": "Ag", "area_percent_of_strongest": 22, "kinetic_energy_and_motion": "Sr 67%, P 33%"}, {"frequency_cm-1": 77, "symmetry": "Bg", "area_percent_of_strongest": 5, "kinetic_energy_and_motion": "Sr 90%"}, {"frequency_cm-1": 82, "symmetry": "Ag", "area_percent_of_strongest": 38, "kinetic_energy_and_motion": "Sr 80%, P 20%"}, {"frequency_cm-1": 91, "symmetry": "Bg", "area_percent_of_strongest": 5, "kinetic_energy_and_motion": "Sr 81%, P 19%"}, {"frequency_cm-1": 100, "symmetry": "Bg", "area_percent_of_strongest": "<1", "kinetic_energy_and_motion": "Sr 76%, P 24%"}, {"frequency_cm-1": 116, "symmetry": "Ag", "area_percent_of_strongest": 100, "kinetic_energy_and_motion": "P 82%, Sr 18%"}, {"frequency_cm-1": 128, "symmetry": "Bg", "area_percent_of_strongest": 17, "kinetic_energy_and_motion": "P 84%, Sr 16%"}, {"frequency_cm-1": 148, "symmetry": "Ag", "area_percent_of_strongest": 10, "kinetic_energy_and_motion": "P 86%"}, {"frequency_cm-1": 154, "symmetry": "Bg", "area_percent_of_strongest": 6, "kinetic_energy_and_motion": "P 95%"}, {"frequency_cm-1": 159, "symmetry": "Ag", "area_percent_of_strongest": 31, "kinetic_energy_and_motion": "P 84%, Sr 16%"}, {"frequency_cm-1": 161, "symmetry": "Bg", "area_percent_of_strongest": 45, "kinetic_energy_and_motion": "P 93%"}, {"frequency_cm-1": 182, "symmetry": "Ag", "area_percent_of_strongest": 48, "kinetic_energy_and_motion": "P 82%, Sr 18%"}, {"frequency_cm-1": 191, "symmetry": "Bg", "area_percent_of_strongest": 19, "kinetic_energy_and_motion": "P 87%"}, {"frequency_cm-1": 220, "symmetry": "Ag", "area_percent_of_strongest": 27, "kinetic_energy_and_motion": "P 93%"}, {"frequency_cm-1": 222, "symmetry": "Bg", "area_percent_of_strongest": 5, "kinetic_energy_and_motion": "P 91%"}, {"frequency_cm-1": 253, "symmetry": "Bg", "area_percent_of_strongest": 4, "kinetic_energy_and_motion": "P 98%"}, {"frequency_cm-1": 259, "symmetry": "Ag", "area_percent_of_strongest": 29, "kinetic_energy_and_motion": "P 97%"}, {"frequency_cm-1": 390, "symmetry": "Bg", "area_percent_of_strongest": 10, "kinetic_energy_and_motion": "P 100%; stretches P–P"}, {"frequency_cm-1": 392, "symmetry": "Ag", "area_percent_of_strongest": 38, "kinetic_energy_and_motion": "P 100%; stretches P–P"}, {"frequency_cm-1": 408, "symmetry": "Ag", "area_percent_of_strongest": 60, "kinetic_energy_and_motion": "P 100%; stretches P–P"}, {"frequency_cm-1": 419, "symmetry": "Bg", "area_percent_of_strongest": 6, "kinetic_energy_and_motion": "P 100%; stretches P–P"}, {"frequency_cm-1": 425, "symmetry": "Bg", "area_percent_of_strongest": 8, "kinetic_energy_and_motion": "P 100%; stretches P–P"}, {"frequency_cm-1": 428, "symmetry": "Ag", "area_percent_of_strongest": 3, "kinetic_energy_and_motion": "P 100%; stretches P–P"}], "optical_modes_by_where_symmetry_allows_them": {"Raman": "12Ag + 12Bg", "infrared": "14Au + 13Bu"}, "mean_electronic_permittivity": 8.49}, "ground_state": {"method": "r²SCAN", "program": "dft", "energy_above_hull_meV_per_atom": 0, "magnetic_order": "none"}, "notes_on_the_results": {"notes": ["The line at 52 cm⁻¹ is 91% as strong as the strongest, so a small error could make them change places.", "In the vibration at 116 cm⁻¹, with the largest move of an atom taken as 0.1 Å, the first-order changes of length include −0.04 to +0.13 Å for Sr–P (3.05 to 3.42 Å long, and changing most at 3.34).", "For the three strongest lines, the sites with at least 15% of the kinetic energy are: P3 (30%), P2 (27%), P1 (25%) and Sr2 (18%) in the Ag line at 116 cm⁻¹; Sr2 (76%) in the Ag line at 52 cm⁻¹; P2 (47%) and P1 (38%) in the Ag line at 408 cm⁻¹. An element's sites are numbered in the structure's order.", "With a least direct gap of only 1.28 eV in r²SCAN, the Raman strengths are rough, and in our test a gap of 1.2 eV gave ZnO the wrong strongest line. They grow fast as a gap narrows, so any error in the gap shows in them, and a laser of 2.33 eV that is near the real gap, or above it, gives other strengths, by resonance.", "A separate calculation of its harmonic spectrum, by frozen waves, found no imaginary mode at its own wavevectors.", "The remaining notes are on the crystal's structure and ground state.", "At its size, the gap in r²SCAN is typically 20 to 40% too narrow, by our tests, and can be under half the real one."]}, "run_times": {"this_property": ["r²SCAN DFPT Γ-point phonons, permittivity and Born charges with their ground state (18 atoms, 60 k-points, further k-points of its own for the field's response): 1.9 min on 16 vCPUs (AMD EPYC).", "r²SCAN DFPT Raman tensors and χ⁽²⁾ with their ground state (18 atoms, 32 k-points, 216-point k-mesh for the density and further k-points of its own for the field's response): 8.8 min on 16 vCPUs (AMD EPYC).", "Together these used 2.8 vCPU-hours."]}}